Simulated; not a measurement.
{"material": "monolayer MoTe₂ on NiAl(110)", "family": "contacts to monolayer semiconductors", "design": {"channel": "MoTe2", "contact": "NiAl", "face": null}, "system": "monolayer MoTe₂ on NiAl(110)", "channel": "MoTe₂", "contact": "NiAl", "contact_structure": "B2", "contact_face": "(110)", "method": "One unstrained sheet on a slab of the contact, relaxed in r²SCAN+rVV10 by our DFT code, with 0.1 eV of Gaussian smearing, from a structure that the learned potential PET-MAD had chosen and relaxed. The free sheet's HSE06 band edges, with spin–orbit shifts from r²SCAN in VASP, are placed by the electrostatic potential at the sheet's innermost atoms. The values are the cells' weighted mean.", "check_against_measurements": {"summary": "Against published spectra of 18 monolayers on clean conductors (such as those of Bruix et al.), hole barriers were 0.20 eV off (root mean square, and 0.64 at worst), and the change from one channel to another 0.13 eV off, while three monolayer transistors' electron barriers (Xing et al. and Liu et al.) were 0.16 to 0.63 eV under the calculated ones. The change from one contact to another is much less sure: in those spectra it was 0.23 eV off, no better than predicting no change (0.20), and in devices, mostly of thicker flakes that were calculated as one sheet, it was 0.34 eV off against 0.42, a gain that rests on one laboratory's series, with only 5 of 14 large calculated changes measured at half their size or more. One more measured contact gave no result, as its relaxation didn't settle. A later comparison, with one spectrum each of MoSSe, WSSe, PtTe₂, phosphorene, arsenene and PbI₂ (such as that of Sakano et al.), was worse: their hole barriers were 0.38 eV off (0.73 for phosphorene), and a change of channel 0.41 eV, against 0.73 for predicting none. Beyond those, only the dichalcogenides of Mo and W, PtSe₂, InSe and GaSe were compared. The other properties, the metallic compounds and most of the other contacts weren't.", "properties": {"electron barrier": {"bar": "missed, with an error of 0.23 eV in a change of contact in spectra, against 0.20 for predicting no change, though it met the bar in devices and, over all the spectra, for a change of channel", "least_change_taken_as_resolved": "0.45 eV"}, "hole barrier": {"bar": "missed, with an error of 0.23 eV in a change of contact in spectra, against 0.20 for predicting no change, though it met the bar in devices and, over all the spectra, for a change of channel", "least_change_taken_as_resolved": "0.45 eV"}}, "failed": {"a barrier's change between two contacts, against spectra": "an error in a change of 0.23 eV, against a bar of 0.40 and 0.20 for predicting no change, though it beat that against devices"}}, "limits": "This is an ideal, clean and static contact to an undoped sheet, unlike a metal that is evaporated straight onto one. The free sheet's edges are moved rigidly, which leaves out the contact's screening of the gap and the mixing of their states. Barriers read from transistors can be far lower. Only pure Fe, Co and Ni have spin, and no charge density wave is looked for. The sheet can shift one thin slab's work function by up to about 0.3 eV.", "caution": "Some of these results are doubtful; see the notes after them.", "definitions": "The electron barrier is the sheet's conduction edge less the Fermi level, and the hole barrier the Fermi level less its valence edge. The spacing is between the two facing planes of atoms. The work of separation parts the two without letting either relax.", "free_sheet": {"structure": "2H", "lattice_A": [3.539, 3.539], "ionisation_energy_eV": 5.079, "electron_affinity_eV": 3.703}, "values": {"electron_barrier_eV": 0.56, "hole_barrier_eV": 0.815, "work_function_of_slab_underside_eV": 4.886, "vacuum_level_change_on_adding_sheet_eV": -0.663, "rigid_work_of_separation_J_per_m2": 0.714, "spacing_between_outer_planes_A": 2.676}, "cells": [{"contact_thickness": "5 planes", "contact_strains": [0.0208, -0.0088], "area_A2": 151.83, "weight": 0.5, "values": {"electron_barrier_eV": 0.558, "hole_barrier_eV": 0.818, "work_function_of_slab_underside_eV": 4.878, "vacuum_level_change_on_adding_sheet_eV": -0.657, "rigid_work_of_separation_J_per_m2": 0.726, "spacing_between_outer_planes_A": 2.673}, "largest_force_eV_per_A": 0.013, "structure_from_learned_potential": {"cell_A": [[-7.078, 0.0, 0.0], [1.769, -21.453, 0.0], [0.0, 0.0, 28.609]], "symbols": ["Mo", "Te", "Te", "Mo", "Te", "Te", "Mo", "Te", "Te", "Mo", "Te", "Te", "Mo", "Te", "Te", "Mo", "Te", "Te", "Mo", "Te", "Te", "Mo", "Te", "Te", "Mo", "Te", "Te", "Mo", "Te", "Te", "Mo", "Te", "Te", "Mo", "Te", "Te", "Mo", "Te", "Te", "Mo", "Te", "Te", "Al", "Al", "Al", "Al", "Al", "Al", "Al", "Al", "Al", "Al", "Al", "Al", "Al", "Ni", "Ni", "Ni", "Ni", "Ni", "Ni", "Ni", "Ni", "Ni", "Ni", "Ni", "Ni", "Ni", "Al", "Al", "Al", "Al", "Al", "Al", "Al", "Al", "Al", "Al", "Al", "Al", "Al", "Ni", "Ni", "Ni", "Ni", "Ni", "Ni", "Ni", "Ni", "Ni", "Ni", "Ni", "Ni", "Ni", "Al", "Al", "Al", "Al", "Al", "Al", "Al", "Al", "Al", "Al", "Al", "Al", "Al", "Ni", "Ni", "Ni", "Ni", "Ni", "Ni", "Ni", "Ni", "Ni", "Ni", "Ni", "Ni", "Ni", "Al", "Al", "Al", "Al", "Al", "Al", "Al", "Al", "Al", "Al", "Al", "Al", "Al", "Ni", "Ni", "Ni", "Ni", "Ni", "Ni", "Ni", "Ni", "Ni", "Ni", "Ni", "Ni", "Ni", "Al", "Al", "Al", "Al", "Al", "Al", "Al", "Al", "Al", "Al", "Al", "Al", "Al", "Ni", "Ni", "Ni", "Ni", "Ni", "Ni", "Ni", "Ni", "Ni", "Ni", "Ni", "Ni", "Ni"], "positions_A": [[-7.307, -32.116, 19.737], [-7.312, -30.076, 21.54], [-7.317, -30.029, 18.02], [-9.125, -29.036, 19.782], [-9.11, -27.018, 21.609], [-9.089, -26.989, 17.974], [-3.811, -32.101, 19.718], [-3.786, -30.1, 21.565], [-3.757, -30.062, 17.902], [-5.51, -29.046, 19.768], [-5.552, -27.007, 21.583], [-5.561, -26.963, 18.047], [-7.362, -25.975, 19.822], [-7.382, -23.916, 21.591], [-7.373, -23.921, 18.029], [-9.162, -22.869, 19.782], [-9.136, -20.828, 21.572], [-9.192, -20.875, 17.888], [-3.771, -25.956, 19.811], [-3.811, -23.911, 21.606], [-3.839, -23.943, 17.988], [-5.59, -22.927, 19.809], [-5.636, -20.829, 21.535], [-5.611, -20.882, 18.027], [-7.436, -19.806, 19.711], [-7.359, -17.778, 21.511], [-7.375, -17.763, 17.867], [-9.115, -16.778, 19.723], [-9.111, -14.732, 21.503], [-9.143, -14.761, 17.912], [-3.812, -19.853, 19.77], [-3.838, -17.769, 21.509], [-3.827, -17.834, 17.973], [-5.615, -16.742, 19.691], [-5.584, -14.729, 21.5], [-5.555, -14.687, 17.873], [-7.342, -13.716, 19.692], [-7.326, -11.701, 21.516], [-7.346, -11.68, 17.883], [-3.807, -13.712, 19.715], [-3.797, -11.678, 21.511], [-3.777, -11.65, 17.95], [-0.514, -19.815, 15.105], [-0.415, -14.853, 15.12], [-2.855, -18.144, 15.146], [-0.295, -9.878, 15.115], [-2.726, -13.193, 15.124], [-5.158, -16.521, 15.109], [-0.136, -4.938, 15.164], [-2.592, -8.253, 15.156], [-5.043, -11.559, 15.129], [0.01, -0.0, 15.167], [-2.444, -3.305, 15.154], [-4.914, -6.586, 15.124], [-4.748, -1.646, 15.134], [-2.872, -20.633, 15.182], [-2.775, -15.647, 15.119], [-5.235, -18.975, 15.068], [-2.682, -10.739, 15.075], [-5.138, -14.066, 15.182], [-0.462, -17.355, 15.226], [-2.537, -5.781, 15.109], [-5.0, -9.054, 15.202], [-0.334, -12.336, 15.194], [-2.379, -0.827, 15.079], [-4.816, -4.117, 15.08], [-0.197, -7.416, 15.053], [-0.05, -2.474, 15.081], [0.68, -18.152, 13.15], [0.817, -13.202, 13.15], [-1.633, -16.502, 13.15], [-6.125, -8.251, 13.15], [-1.497, -11.552, 13.15], [-3.947, -14.852, 13.15], [-5.989, -3.3, 13.15], [-1.361, -6.601, 13.15], [-3.811, -9.901, 13.15], [-4.083, -19.803, 13.15], [-1.225, -1.65, 13.15], [-3.675, -4.951, 13.15], [-3.539, 0.0, 13.15], [-1.701, -18.977, 13.104], [-1.565, -14.027, 13.104], [-4.015, -17.327, 13.104], [-1.429, -9.076, 13.104], [-3.879, -12.377, 13.104], [0.749, -15.677, 13.104], [-1.293, -4.126, 13.104], [-3.743, -7.426, 13.104], [0.885, -10.726, 13.104], [0.612, -20.628, 13.104], [-3.607, -2.475, 13.104], [-6.057, -5.776, 13.104], [-5.921, -0.825, 13.104], [-5.172, -16.502, 11.1], [-5.036, -11.552, 11.1], [-0.408, -14.852, 11.1], [-4.9, -6.601, 11.1], [-0.272, -9.901, 11.1], [-2.722, -13.202, 11.1], [-4.764, -1.65, 11.1], [-0.136, -4.951, 11.1], [-2.586, -8.251, 11.1], [-2.858, -18.152, 11.1], [0.0, 0.0, 11.1], [-2.45, -3.3, 11.1], [-0.544, -19.803, 11.1], [-0.476, -17.327, 11.106], [-0.34, -12.377, 11.106], [-2.79, -15.677, 11.106], [-0.204, -7.426, 11.106], [-2.654, -10.726, 11.106], [-5.104, -14.027, 11.106], [-0.068, -2.475, 11.106], [-2.518, -5.776, 11.106], [-4.968, -9.076, 11.106], [-5.24, -18.977, 11.106], [-2.382, -0.825, 11.106], [-4.832, -4.126, 11.106], [-2.926, -20.628, 11.106], [-3.947, -14.852, 9.064], [-3.811, -9.901, 9.064], [0.817, -13.202, 9.064], [-3.675, -4.951, 9.064], [-6.125, -8.251, 9.064], [-1.497, -11.552, 9.064], [-1.769, -21.453, 9.064], [-5.989, -3.3, 9.064], [-1.361, -6.601, 9.064], [-1.633, -16.502, 9.064], [-4.083, -19.803, 9.064], [-1.225, -1.65, 9.064], [0.68, -18.152, 9.064], [0.749, -15.677, 9.112], [0.885, -10.726, 9.112], [-1.565, -14.027, 9.112], [-6.057, -5.776, 9.112], [-1.429, -9.076, 9.112], [-3.879, -12.377, 9.112], [-5.921, -0.825, 9.112], [-1.293, -4.126, 9.112], [-3.743, -7.426, 9.112], [-4.015, -17.327, 9.112], [0.612, -20.628, 9.112], [-3.607, -2.475, 9.112], [-1.701, -18.977, 9.112], [-2.722, -13.202, 7.0], [-2.586, -8.251, 7.0], [-5.036, -11.552, 7.0], [-2.45, -3.3, 7.0], [-4.9, -6.601, 7.0], [-0.272, -9.901, 7.0], [-0.544, -19.803, 7.0], [-4.764, -1.65, 7.0], [-0.136, -4.951, 7.0], [-0.408, -14.852, 7.0], [-2.858, -18.152, 7.0], [-5.308, -21.453, 7.0], [-5.172, -16.502, 7.0], [-5.104, -14.027, 7.132], [-4.968, -9.076, 7.132], [-0.34, -12.377, 7.132], [-4.832, -4.126, 7.132], [-0.204, -7.426, 7.132], [-2.654, -10.726, 7.132], [-2.926, -20.628, 7.132], [-0.068, -2.475, 7.132], [-2.518, -5.776, 7.132], [-2.79, -15.677, 7.132], [-5.24, -18.977, 7.132], [-2.382, -0.825, 7.132], [-0.476, -17.327, 7.132]]}, "structure_after_dft": {"cell_A": [[-7.078, 0.0, 0.0], [1.769, -21.453, 0.0], [0.0, 0.0, 28.609]], "symbols": ["Mo", "Te", "Te", "Mo", "Te", "Te", "Mo", "Te", "Te", "Mo", "Te", "Te", "Mo", "Te", "Te", "Mo", "Te", "Te", "Mo", "Te", "Te", "Mo", "Te", "Te", "Mo", "Te", "Te", "Mo", "Te", "Te", "Mo", "Te", "Te", "Mo", "Te", "Te", "Mo", "Te", "Te", "Mo", "Te", "Te", "Al", "Al", "Al", "Al", "Al", "Al", "Al", "Al", "Al", "Al", "Al", "Al", "Al", "Ni", "Ni", "Ni", "Ni", "Ni", "Ni", "Ni", "Ni", "Ni", "Ni", "Ni", "Ni", "Ni", "Al", "Al", "Al", "Al", "Al", "Al", "Al", "Al", "Al", "Al", "Al", "Al", "Al", "Ni", "Ni", "Ni", "Ni", "Ni", "Ni", "Ni", "Ni", "Ni", "Ni", "Ni", "Ni", "Ni", "Al", "Al", "Al", "Al", "Al", "Al", "Al", "Al", "Al", "Al", "Al", "Al", "Al", "Ni", "Ni", "Ni", "Ni", "Ni", "Ni", "Ni", "Ni", "Ni", "Ni", "Ni", "Ni", "Ni", "Al", "Al", "Al", "Al", "Al", "Al", "Al", "Al", "Al", "Al", "Al", "Al", "Al", "Ni", "Ni", "Ni", "Ni", "Ni", "Ni", "Ni", "Ni", "Ni", "Ni", "Ni", "Ni", "Ni", "Al", "Al", "Al", "Al", "Al", "Al", "Al", "Al", "Al", "Al", "Al", "Al", "Al", "Ni", "Ni", "Ni", "Ni", "Ni", "Ni", "Ni", "Ni", "Ni", "Ni", "Ni", "Ni", "Ni"], "positions_A": [[-7.286, -32.152, 19.628], [-7.289, -30.065, 21.391], [-7.291, -30.07, 17.905], [-9.105, -29.024, 19.624], [-9.089, -27.024, 21.468], [-9.038, -27.018, 17.713], [-3.762, -32.138, 19.611], [-3.744, -30.106, 21.43], [-3.715, -30.124, 17.769], [-5.46, -29.088, 19.614], [-5.526, -26.998, 21.375], [-5.528, -26.978, 17.931], [-7.398, -26.001, 19.64], [-7.399, -23.935, 21.411], [-7.393, -23.908, 17.88], [-9.198, -22.866, 19.625], [-9.147, -20.868, 21.459], [-9.223, -20.856, 17.756], [-3.685, -25.958, 19.623], [-3.819, -23.944, 21.444], [-3.859, -23.945, 17.782], [-5.588, -22.946, 19.653], [-5.653, -20.865, 21.406], [-5.614, -20.866, 17.922], [-7.456, -19.821, 19.601], [-7.351, -17.805, 21.421], [-7.386, -17.753, 17.798], [-9.123, -16.789, 19.657], [-9.1, -14.75, 21.442], [-9.137, -14.816, 17.807], [-3.814, -19.86, 19.673], [-3.844, -17.795, 21.437], [-3.821, -17.842, 17.878], [-5.6, -16.764, 19.609], [-5.558, -14.74, 21.414], [-5.527, -14.694, 17.804], [-7.336, -13.754, 19.617], [-7.296, -11.714, 21.415], [-7.315, -11.749, 17.8], [-3.771, -13.729, 19.632], [-3.763, -11.683, 21.422], [-3.732, -11.687, 17.825], [-0.502, -19.809, 15.107], [-0.415, -14.848, 15.124], [-2.85, -18.135, 15.161], [-0.306, -9.88, 15.113], [-2.73, -13.188, 15.122], [-5.153, -16.518, 15.116], [-0.153, -4.957, 15.182], [-2.599, -8.268, 15.168], [-5.051, -11.57, 15.134], [0.025, 0.01, 15.176], [-2.431, -3.301, 15.158], [-4.942, -6.601, 15.116], [-4.738, -1.641, 15.13], [-2.831, -20.638, 15.24], [-2.754, -15.615, 15.183], [-5.228, -18.966, 15.089], [-2.709, -10.751, 15.1], [-5.172, -14.092, 15.238], [-0.458, -17.368, 15.266], [-2.595, -5.791, 15.176], [-5.02, -9.052, 15.246], [-0.329, -12.302, 15.255], [-2.361, -0.828, 15.105], [-4.81, -4.116, 15.096], [-0.214, -7.422, 15.058], [-0.03, -2.486, 15.121], [0.68, -18.152, 13.177], [0.817, -13.202, 13.177], [-1.633, -16.502, 13.177], [-6.125, -8.251, 13.177], [-1.497, -11.552, 13.177], [-3.947, -14.852, 13.177], [-5.989, -3.3, 13.177], [-1.361, -6.601, 13.177], [-3.811, -9.901, 13.177], [-4.083, -19.803, 13.177], [-1.225, -1.65, 13.177], [-3.675, -4.951, 13.177], [-3.539, 0.0, 13.177], [-1.701, -18.977, 13.145], [-1.565, -14.027, 13.145], [-4.015, -17.327, 13.145], [-1.429, -9.076, 13.145], [-3.879, -12.377, 13.145], [0.749, -15.677, 13.145], [-1.293, -4.126, 13.145], [-3.743, -7.426, 13.145], [0.885, -10.726, 13.145], [0.612, -20.628, 13.145], [-3.607, -2.475, 13.145], [-6.057, -5.776, 13.145], [-5.921, -0.825, 13.145], [-5.172, -16.502, 11.143], [-5.036, -11.552, 11.143], [-0.408, -14.852, 11.143], [-4.9, -6.601, 11.143], [-0.272, -9.901, 11.143], [-2.722, -13.202, 11.143], [-4.764, -1.65, 11.143], [-0.136, -4.951, 11.143], [-2.586, -8.251, 11.143], [-2.858, -18.152, 11.143], [0.0, 0.0, 11.143], [-2.45, -3.3, 11.143], [-0.544, -19.803, 11.143], [-0.476, -17.327, 11.146], [-0.34, -12.377, 11.146], [-2.79, -15.677, 11.146], [-0.204, -7.426, 11.146], [-2.654, -10.726, 11.146], [-5.104, -14.027, 11.146], [-0.068, -2.475, 11.146], [-2.518, -5.776, 11.146], [-4.968, -9.076, 11.146], [-5.24, -18.977, 11.146], [-2.382, -0.825, 11.146], [-4.832, -4.126, 11.146], [-2.926, -20.628, 11.146], [-3.947, -14.852, 9.127], [-3.811, -9.901, 9.127], [0.817, -13.202, 9.127], [-3.675, -4.951, 9.127], [-6.125, -8.251, 9.127], [-1.497, -11.552, 9.127], [-1.769, -21.453, 9.127], [-5.989, -3.3, 9.127], [-1.361, -6.601, 9.127], [-1.633, -16.502, 9.127], [-4.083, -19.803, 9.127], [-1.225, -1.65, 9.127], [0.68, -18.152, 9.127], [0.749, -15.677, 9.142], [0.885, -10.726, 9.142], [-1.565, -14.027, 9.142], [-6.057, -5.776, 9.142], [-1.429, -9.076, 9.142], [-3.879, -12.377, 9.142], [-5.921, -0.825, 9.142], [-1.293, -4.126, 9.142], [-3.743, -7.426, 9.142], [-4.015, -17.327, 9.142], [0.612, -20.628, 9.142], [-3.607, -2.475, 9.142], [-1.701, -18.977, 9.142], [-2.722, -13.202, 7.036], [-2.586, -8.251, 7.036], [-5.036, -11.552, 7.036], [-2.45, -3.3, 7.036], [-4.9, -6.601, 7.036], [-0.272, -9.901, 7.036], [-0.544, -19.803, 7.036], [-4.764, -1.65, 7.036], [-0.136, -4.951, 7.036], [-0.408, -14.852, 7.036], [-2.858, -18.152, 7.036], [-5.308, -21.453, 7.036], [-5.172, -16.502, 7.036], [-5.104, -14.027, 7.214], [-4.968, -9.076, 7.214], [-0.34, -12.377, 7.214], [-4.832, -4.126, 7.214], [-0.204, -7.426, 7.214], [-2.654, -10.726, 7.214], [-2.926, -20.628, 7.214], [-0.068, -2.475, 7.214], [-2.518, -5.776, 7.214], [-2.79, -15.677, 7.214], [-5.24, -18.977, 7.214], [-2.382, -0.825, 7.214], [-0.476, -17.327, 7.214]]}}, {"contact_thickness": "6 planes", "contact_strains": [0.0208, -0.0088], "area_A2": 151.83, "weight": 0.5, "values": {"electron_barrier_eV": 0.563, "hole_barrier_eV": 0.813, "work_function_of_slab_underside_eV": 4.895, "vacuum_level_change_on_adding_sheet_eV": -0.67, "rigid_work_of_separation_J_per_m2": 0.702, "spacing_between_outer_planes_A": 2.678}, "largest_force_eV_per_A": 0.04, "structure_from_learned_potential": {"cell_A": [[-7.078, 0.0, 0.0], [1.769, -21.453, 0.0], [0.0, 0.0, 30.642]], "symbols": ["Mo", "Te", "Te", "Mo", "Te", "Te", "Mo", "Te", "Te", "Mo", "Te", "Te", "Mo", "Te", "Te", "Mo", "Te", "Te", "Mo", "Te", "Te", "Mo", "Te", "Te", "Mo", "Te", "Te", "Mo", "Te", "Te", "Mo", "Te", "Te", "Mo", "Te", "Te", "Mo", "Te", "Te", "Mo", "Te", "Te", "Al", "Al", "Al", "Al", "Al", "Al", "Al", "Al", "Al", "Al", "Al", "Al", "Al", "Ni", "Ni", "Ni", "Ni", "Ni", "Ni", "Ni", "Ni", "Ni", "Ni", "Ni", "Ni", "Ni", "Al", "Al", "Al", "Al", "Al", "Al", "Al", "Al", "Al", "Al", "Al", "Al", "Al", "Ni", "Ni", "Ni", "Ni", "Ni", "Ni", "Ni", "Ni", "Ni", "Ni", "Ni", "Ni", "Ni", "Al", "Al", "Al", "Al", "Al", "Al", "Al", "Al", "Al", "Al", "Al", "Al", "Al", "Ni", "Ni", "Ni", "Ni", "Ni", "Ni", "Ni", "Ni", "Ni", "Ni", "Ni", "Ni", "Ni", "Al", "Al", "Al", "Al", "Al", "Al", "Al", "Al", "Al", "Al", "Al", "Al", "Al", "Ni", "Ni", "Ni", "Ni", "Ni", "Ni", "Ni", "Ni", "Ni", "Ni", "Ni", "Ni", "Ni", "Al", "Al", "Al", "Al", "Al", "Al", "Al", "Al", "Al", "Al", "Al", "Al", "Al", "Ni", "Ni", "Ni", "Ni", "Ni", "Ni", "Ni", "Ni", "Ni", "Ni", "Ni", "Ni", "Ni", "Al", "Al", "Al", "Al", "Al", "Al", "Al", "Al", "Al", "Al", "Al", "Al", "Al", "Ni", "Ni", "Ni", "Ni", "Ni", "Ni", "Ni", "Ni", "Ni", "Ni", "Ni", "Ni", "Ni"], "positions_A": [[-6.405, -34.19, 21.842], [-6.443, -32.139, 23.629], [-6.473, -32.182, 20.012], [-8.221, -31.158, 21.832], [-8.265, -29.058, 23.552], [-8.237, -29.118, 20.044], [-2.915, -34.208, 21.852], [-2.937, -32.143, 23.614], [-2.927, -32.157, 20.054], [-4.718, -31.1, 21.802], [-4.688, -29.058, 23.589], [-4.746, -29.109, 19.903], [-6.438, -28.083, 21.786], [-6.457, -26.001, 23.527], [-6.446, -26.066, 19.986], [-8.23, -24.976, 21.708], [-8.204, -22.966, 23.522], [-8.174, -22.92, 19.894], [-2.987, -28.043, 21.725], [-2.902, -26.013, 23.523], [-2.916, -25.996, 19.887], [-4.66, -25.009, 21.739], [-4.652, -22.968, 23.523], [-4.684, -22.989, 19.932], [-6.428, -21.948, 21.738], [-6.421, -19.916, 23.537], [-6.403, -19.882, 19.979], [-8.206, -18.881, 21.748], [-8.186, -16.882, 23.6], [-8.156, -16.841, 19.934], [-2.883, -21.95, 21.715], [-2.873, -19.938, 23.543], [-2.89, -19.91, 19.909], [-4.624, -18.899, 21.764], [-4.634, -16.86, 23.572], [-4.641, -16.807, 20.053], [-6.45, -15.815, 21.817], [-6.433, -13.795, 23.642], [-6.415, -13.77, 20.009], [-2.832, -15.827, 21.801], [-2.877, -13.787, 23.615], [-2.884, -13.747, 20.076], [-0.552, -19.81, 17.154], [-0.421, -14.838, 17.148], [-2.882, -18.128, 17.137], [-0.254, -9.898, 17.155], [-2.721, -13.189, 17.187], [-5.178, -16.504, 17.182], [-0.133, -4.942, 17.165], [-2.575, -8.25, 17.187], [-5.028, -11.556, 17.178], [-0.006, 0.01, 17.147], [-2.437, -3.317, 17.131], [-4.869, -6.613, 17.126], [-4.772, -1.651, 17.141], [-2.923, -20.587, 17.214], [-2.782, -15.667, 17.078], [-5.267, -18.989, 17.097], [-2.632, -10.724, 17.108], [-5.119, -14.033, 17.126], [-0.508, -17.307, 17.217], [-2.513, -5.772, 17.092], [-4.964, -9.078, 17.102], [-0.324, -12.369, 17.105], [-2.418, -0.862, 17.204], [-4.82, -4.152, 17.253], [-0.149, -7.431, 17.213], [-0.054, -2.445, 17.14], [0.68, -18.152, 15.175], [0.817, -13.202, 15.175], [-1.633, -16.502, 15.175], [-6.125, -8.251, 15.175], [-1.497, -11.552, 15.175], [-3.947, -14.852, 15.175], [-5.989, -3.3, 15.175], [-1.361, -6.601, 15.175], [-3.811, -9.901, 15.175], [-4.083, -19.803, 15.175], [-1.225, -1.65, 15.175], [-3.675, -4.951, 15.175], [-3.539, 0.0, 15.175], [-1.701, -18.977, 15.126], [-1.565, -14.027, 15.126], [-4.015, -17.327, 15.126], [-1.429, -9.076, 15.126], [-3.879, -12.377, 15.126], [0.749, -15.677, 15.126], [-1.293, -4.126, 15.126], [-3.743, -7.426, 15.126], [0.885, -10.726, 15.126], [0.612, -20.628, 15.126], [-3.607, -2.475, 15.126], [-6.057, -5.776, 15.126], [-5.921, -0.825, 15.126], [-5.172, -16.502, 13.12], [-5.036, -11.552, 13.12], [-0.408, -14.852, 13.12], [-4.9, -6.601, 13.12], [-0.272, -9.901, 13.12], [-2.722, -13.202, 13.12], [-4.764, -1.65, 13.12], [-0.136, -4.951, 13.12], [-2.586, -8.251, 13.12], [-2.858, -18.152, 13.12], [0.0, 0.0, 13.12], [-2.45, -3.3, 13.12], [-0.544, -19.803, 13.12], [-0.476, -17.327, 13.141], [-0.34, -12.377, 13.141], [-2.79, -15.677, 13.141], [-0.204, -7.426, 13.141], [-2.654, -10.726, 13.141], [-5.104, -14.027, 13.141], [-0.068, -2.475, 13.141], [-2.518, -5.776, 13.141], [-4.968, -9.076, 13.141], [-5.24, -18.977, 13.141], [-2.382, -0.825, 13.141], [-4.832, -4.126, 13.141], [-2.926, -20.628, 13.141], [-3.947, -14.852, 11.109], [-3.811, -9.901, 11.109], [0.817, -13.202, 11.109], [-3.675, -4.951, 11.109], [-6.125, -8.251, 11.109], [-1.497, -11.552, 11.109], [-1.769, -21.453, 11.109], [-5.989, -3.3, 11.109], [-1.361, -6.601, 11.109], [-1.633, -16.502, 11.109], [-4.083, -19.803, 11.109], [-1.225, -1.65, 11.109], [0.68, -18.152, 11.109], [0.749, -15.677, 11.09], [0.885, -10.726, 11.09], [-1.565, -14.027, 11.09], [-6.057, -5.776, 11.09], [-1.429, -9.076, 11.09], [-3.879, -12.377, 11.09], [-5.921, -0.825, 11.09], [-1.293, -4.126, 11.09], [-3.743, -7.426, 11.09], [-4.015, -17.327, 11.09], [0.612, -20.628, 11.09], [-3.607, -2.475, 11.09], [-1.701, -18.977, 11.09], [-2.722, -13.202, 9.058], [-2.586, -8.251, 9.058], [-5.036, -11.552, 9.058], [-2.45, -3.3, 9.058], [-4.9, -6.601, 9.058], [-0.272, -9.901, 9.058], [-0.544, -19.803, 9.058], [-4.764, -1.65, 9.058], [-0.136, -4.951, 9.058], [-0.408, -14.852, 9.058], [-2.858, -18.152, 9.058], [-5.308, -21.453, 9.058], [-5.172, -16.502, 9.058], [-5.104, -14.027, 9.114], [-4.968, -9.076, 9.114], [-0.34, -12.377, 9.114], [-4.832, -4.126, 9.114], [-0.204, -7.426, 9.114], [-2.654, -10.726, 9.114], [-2.926, -20.628, 9.114], [-0.068, -2.475, 9.114], [-2.518, -5.776, 9.114], [-2.79, -15.677, 9.114], [-5.24, -18.977, 9.114], [-2.382, -0.825, 9.114], [-0.476, -17.327, 9.114], [-1.497, -11.552, 7.0], [-1.361, -6.601, 7.0], [-3.811, -9.901, 7.0], [-1.225, -1.65, 7.0], [-3.675, -4.951, 7.0], [-6.125, -8.251, 7.0], [0.68, -18.152, 7.0], [-3.539, 0.0, 7.0], [-5.989, -3.3, 7.0], [0.817, -13.202, 7.0], [-1.633, -16.502, 7.0], [-4.083, -19.803, 7.0], [-3.947, -14.852, 7.0], [-3.879, -12.377, 7.128], [-3.743, -7.426, 7.128], [0.885, -10.726, 7.128], [-3.607, -2.475, 7.128], [-6.057, -5.776, 7.128], [-1.429, -9.076, 7.128], [-1.701, -18.977, 7.128], [-5.921, -0.825, 7.128], [-1.293, -4.126, 7.128], [-1.565, -14.027, 7.128], [-4.015, -17.327, 7.128], [0.612, -20.628, 7.128], [0.749, -15.677, 7.128]]}, "structure_after_dft": {"cell_A": [[-7.078, 0.0, 0.0], [1.769, -21.453, 0.0], [0.0, 0.0, 30.642]], "symbols": ["Mo", "Te", "Te", "Mo", "Te", "Te", "Mo", "Te", "Te", "Mo", "Te", "Te", "Mo", "Te", "Te", "Mo", "Te", "Te", "Mo", "Te", "Te", "Mo", "Te", "Te", "Mo", "Te", "Te", "Mo", "Te", "Te", "Mo", "Te", "Te", "Mo", "Te", "Te", "Mo", "Te", "Te", "Mo", "Te", "Te", "Al", "Al", "Al", "Al", "Al", "Al", "Al", "Al", "Al", "Al", "Al", "Al", "Al", "Ni", "Ni", "Ni", "Ni", "Ni", "Ni", "Ni", "Ni", "Ni", "Ni", "Ni", "Ni", "Ni", "Al", "Al", "Al", "Al", "Al", "Al", "Al", "Al", "Al", "Al", "Al", "Al", "Al", "Ni", "Ni", "Ni", "Ni", "Ni", "Ni", "Ni", "Ni", "Ni", "Ni", "Ni", "Ni", "Ni", "Al", "Al", "Al", "Al", "Al", "Al", "Al", "Al", "Al", "Al", "Al", "Al", "Al", "Ni", "Ni", "Ni", "Ni", "Ni", "Ni", "Ni", "Ni", "Ni", "Ni", "Ni", "Ni", "Ni", "Al", "Al", "Al", "Al", "Al", "Al", "Al", "Al", "Al", "Al", "Al", "Al", "Al", "Ni", "Ni", "Ni", "Ni", "Ni", "Ni", "Ni", "Ni", "Ni", "Ni", "Ni", "Ni", "Ni", "Al", "Al", "Al", "Al", "Al", "Al", "Al", "Al", "Al", "Al", "Al", "Al", "Al", "Ni", "Ni", "Ni", "Ni", "Ni", "Ni", "Ni", "Ni", "Ni", "Ni", "Ni", "Ni", "Ni", "Al", "Al", "Al", "Al", "Al", "Al", "Al", "Al", "Al", "Al", "Al", "Al", "Al", "Ni", "Ni", "Ni", "Ni", "Ni", "Ni", "Ni", "Ni", "Ni", "Ni", "Ni", "Ni", "Ni"], "positions_A": [[-6.332, -34.183, 21.643], [-6.452, -32.171, 23.467], [-6.493, -32.172, 19.8], [-8.218, -31.176, 21.672], [-8.278, -29.095, 23.424], [-8.238, -29.099, 19.934], [-2.952, -34.234, 21.657], [-2.955, -32.167, 23.428], [-2.948, -32.139, 19.901], [-4.754, -31.096, 21.645], [-4.696, -29.096, 23.476], [-4.77, -29.085, 19.784], [-6.441, -28.09, 21.688], [-6.466, -26.023, 23.449], [-6.442, -26.073, 19.888], [-8.226, -24.997, 21.624], [-8.188, -22.972, 23.429], [-8.155, -22.931, 19.817], [-3.002, -28.053, 21.619], [-2.899, -26.035, 23.437], [-2.929, -25.987, 19.816], [-4.665, -25.018, 21.669], [-4.648, -22.98, 23.452], [-4.682, -23.042, 19.816], [-6.403, -21.967, 21.646], [-6.396, -19.916, 23.432], [-6.371, -19.921, 19.848], [-8.171, -18.907, 21.63], [-8.152, -16.883, 23.454], [-8.12, -16.9, 19.779], [-2.883, -21.981, 21.629], [-2.851, -19.945, 23.433], [-2.864, -19.975, 19.812], [-4.606, -18.934, 21.64], [-4.619, -16.845, 23.401], [-4.622, -16.845, 19.929], [-6.445, -15.803, 21.643], [-6.421, -13.8, 23.482], [-6.378, -13.792, 19.742], [-2.781, -15.864, 21.63], [-2.856, -13.778, 23.396], [-2.856, -13.758, 19.943], [-0.555, -19.822, 17.158], [-0.446, -14.85, 17.138], [-2.893, -18.128, 17.132], [-0.246, -9.893, 17.15], [-2.735, -13.204, 17.199], [-5.181, -16.518, 17.192], [-0.132, -4.933, 17.18], [-2.563, -8.241, 17.192], [-5.015, -11.551, 17.178], [-0.009, 0.016, 17.14], [-2.433, -3.318, 17.135], [-4.859, -6.608, 17.127], [-4.774, -1.646, 17.141], [-2.914, -20.552, 17.255], [-2.796, -15.67, 17.068], [-5.289, -18.999, 17.103], [-2.611, -10.734, 17.136], [-5.172, -14.042, 17.171], [-0.532, -17.302, 17.245], [-2.508, -5.764, 17.099], [-4.949, -9.08, 17.111], [-0.314, -12.37, 17.106], [-2.457, -0.889, 17.24], [-4.821, -4.163, 17.264], [-0.111, -7.433, 17.244], [-0.034, -2.412, 17.191], [0.68, -18.152, 15.19], [0.817, -13.202, 15.19], [-1.633, -16.502, 15.19], [-6.125, -8.251, 15.19], [-1.497, -11.552, 15.19], [-3.947, -14.852, 15.19], [-5.989, -3.3, 15.19], [-1.361, -6.601, 15.19], [-3.811, -9.901, 15.19], [-4.083, -19.803, 15.19], [-1.225, -1.65, 15.19], [-3.675, -4.951, 15.19], [-3.539, 0.0, 15.19], [-1.701, -18.977, 15.167], [-1.565, -14.027, 15.167], [-4.015, -17.327, 15.167], [-1.429, -9.076, 15.167], [-3.879, -12.377, 15.167], [0.749, -15.677, 15.167], [-1.293, -4.126, 15.167], [-3.743, -7.426, 15.167], [0.885, -10.726, 15.167], [0.612, -20.628, 15.167], [-3.607, -2.475, 15.167], [-6.057, -5.776, 15.167], [-5.921, -0.825, 15.167], [-5.172, -16.502, 13.156], [-5.036, -11.552, 13.156], [-0.408, -14.852, 13.156], [-4.9, -6.601, 13.156], [-0.272, -9.901, 13.156], [-2.722, -13.202, 13.156], [-4.764, -1.65, 13.156], [-0.136, -4.951, 13.156], [-2.586, -8.251, 13.156], [-2.858, -18.152, 13.156], [0.0, 0.0, 13.156], [-2.45, -3.3, 13.156], [-0.544, -19.803, 13.156], [-0.476, -17.327, 13.174], [-0.34, -12.377, 13.174], [-2.79, -15.677, 13.174], [-0.204, -7.426, 13.174], [-2.654, -10.726, 13.174], [-5.104, -14.027, 13.174], [-0.068, -2.475, 13.174], [-2.518, -5.776, 13.174], [-4.968, -9.076, 13.174], [-5.24, -18.977, 13.174], [-2.382, -0.825, 13.174], [-4.832, -4.126, 13.174], [-2.926, -20.628, 13.174], [-3.947, -14.852, 11.152], [-3.811, -9.901, 11.152], [0.817, -13.202, 11.152], [-3.675, -4.951, 11.152], [-6.125, -8.251, 11.152], [-1.497, -11.552, 11.152], [-1.769, -21.453, 11.152], [-5.989, -3.3, 11.152], [-1.361, -6.601, 11.152], [-1.633, -16.502, 11.152], [-4.083, -19.803, 11.152], [-1.225, -1.65, 11.152], [0.68, -18.152, 11.152], [0.749, -15.677, 11.134], [0.885, -10.726, 11.134], [-1.565, -14.027, 11.134], [-6.057, -5.776, 11.134], [-1.429, -9.076, 11.134], [-3.879, -12.377, 11.134], [-5.921, -0.825, 11.134], [-1.293, -4.126, 11.134], [-3.743, -7.426, 11.134], [-4.015, -17.327, 11.134], [0.612, -20.628, 11.134], [-3.607, -2.475, 11.134], [-1.701, -18.977, 11.134], [-2.722, -13.202, 9.122], [-2.586, -8.251, 9.122], [-5.036, -11.552, 9.122], [-2.45, -3.3, 9.122], [-4.9, -6.601, 9.122], [-0.272, -9.901, 9.122], [-0.544, -19.803, 9.122], [-4.764, -1.65, 9.122], [-0.136, -4.951, 9.122], [-0.408, -14.852, 9.122], [-2.858, -18.152, 9.122], [-5.308, -21.453, 9.122], [-5.172, -16.502, 9.122], [-5.104, -14.027, 9.143], [-4.968, -9.076, 9.143], [-0.34, -12.377, 9.143], [-4.832, -4.126, 9.143], [-0.204, -7.426, 9.143], [-2.654, -10.726, 9.143], [-2.926, -20.628, 9.143], [-0.068, -2.475, 9.143], [-2.518, -5.776, 9.143], [-2.79, -15.677, 9.143], [-5.24, -18.977, 9.143], [-2.382, -0.825, 9.143], [-0.476, -17.327, 9.143], [-1.497, -11.552, 7.033], [-1.361, -6.601, 7.033], [-3.811, -9.901, 7.033], [-1.225, -1.65, 7.033], [-3.675, -4.951, 7.033], [-6.125, -8.251, 7.033], [0.68, -18.152, 7.033], [-3.539, 0.0, 7.033], [-5.989, -3.3, 7.033], [0.817, -13.202, 7.033], [-1.633, -16.502, 7.033], [-4.083, -19.803, 7.033], [-3.947, -14.852, 7.033], [-3.879, -12.377, 7.21], [-3.743, -7.426, 7.21], [0.885, -10.726, 7.21], [-3.607, -2.475, 7.21], [-6.057, -5.776, 7.21], [-1.429, -9.076, 7.21], [-1.701, -18.977, 7.21], [-5.921, -0.825, 7.21], [-1.293, -4.126, 7.21], [-1.565, -14.027, 7.21], [-4.015, -17.327, 7.21], [0.612, -20.628, 7.21], [0.749, -15.677, 7.21]]}}], "notes_on_the_results": {"notes": ["some of the sheet's atoms lie about a bond's length from the contact's, so mixed states may lie in its gap"]}, "run_times": ["starting structure from the learned potential PET-MAD, 2 runs (172 to 198 atoms): 56 to 72 s each on 16 vCPUs (AMD EPYC).", "r²SCAN+rVV10 relaxation in our DFT code, 2 runs (172 to 198 atoms): 1,269 to 1,524 s each on 60 vCPUs (AMD EPYC).", "r²SCAN+rVV10 single point in our DFT code, 2 runs (172 to 198 atoms): 436 to 1,275 s each on 60 vCPUs (AMD EPYC).", "r²SCAN+rVV10 single points on the whole and its two parts in our DFT code, 2 runs (172 to 198 atoms): 838 to 899 s each on 60 vCPUs (AMD EPYC)."]}